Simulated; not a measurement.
{"formula": "B6P", "space_group": "R-3m", "property": "sound speeds, the Debye temperature, and rough estimates of the thermal conductivity", "method": {"name": "Christoffel's equation for sound, starting from the crystal as relaxed in PBE+D3", "program": "dft", "run_in": "PBE+D3", "by_quantity": ["Debye temperature, longitudinal speed of sound, transverse speed of sound: PBE+D3, from the elastic constants"], "in_general": "The elastic constants, from strained cells in the ground state's own method, give the speeds and the Debye temperature. Cahill's model gives the conductivity of a glass, and Slack's formula a rough one for the crystal, with no scattering calculated and the anharmonicity guessed from Poisson's ratio. In our test on 51 measured crystals, with r²SCAN's elastic constants, Slack's was typically off by a factor of 2.6, either way. The ground state's own program gives the stresses. Our own scripts fit the elastic constants to them, and apply the published formulas."}, "structure": {"cell": {"a": 5.954, "c": 11.751}, "sites": [["B", "18h", 0.1044, 0.8956, 0.3822], ["B", "18h", 0.1555, 0.8445, 0.5284], ["P", "6c", 0, 0, 0.0951]], "relaxed_in": "PBE+D3", "starting_structure": "a calculated one from the Materials Project"}, "values": {"longitudinal_sound_speed_of_a_polycrystal_in_km/s": 13.29, "shear_sound_speed_of_a_polycrystal_in_km/s": 8.6, "Debye_mean_of_the_sound_speeds_in_km/s": 9.43, "highest_sound_speed_in_any_direction_in_km/s": 13.62, "lowest_sound_speed_in_any_direction_in_km/s": 8.36, "acoustic_impedance_of_a_polycrystal_in_MRayl": 35.2, "Debye_temperature_from_the_elastic_constants_in_K": 1371, "least_lattice_thermal_conductivity_at_300_K_by_Cahill's_model_in_W/(m_K)": 1.81, "lattice_thermal_conductivity_at_300_K_by_Slack's_formula_in_W/(m_K)": 119.1}, "notes_on_the_results": {"notes": ["Sound, from the elastic constants by the DFT code's PBE+D3: in a polycrystal 13.29 km/s lengthwise and 8.60 in shear, from a bulk modulus of 207 GPa, a shear modulus of 196 GPa and a density of 2.65 g/cm³. Its acoustic impedance is 35.2 MRayl.", "The three waves' speeds in km/s are 13.54, 8.83 and 8.51 along a; 12.47, 8.74 and 8.74 along c. Over all directions they range from 8.36 to 13.62.", "Debye temperature: 1371 K, from a mean speed of 9.43 km/s, which is over the single crystal's directions and weights the slowest waves most.", "Cahill's model gives 1.81 W/(m K) at 300 K for the conductivity that its lattice would have as a glass, which is roughly the least that it could have.", "Slack's formula gives 120 W/(m K) at 300 K, for 14 atoms in the primitive cell and a Grüneisen parameter of 1.08, which is only guessed from Poisson's ratio, 0.14. No scattering of phonons was calculated."]}, "run_times": {"this_calculation": ["PBE+D3 relaxation in a fixed cell for the elastic constants, 4 runs (14 atoms, 175 k-points): from 4 s to 10 s (both of those: 4 steps) on 16 vCPUs, summing to 24 s."]}}